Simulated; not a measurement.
{"formula": "La4GaSiN", "space_group": "Cmcm", "property": "Bader charges", "method": {"name": "r²SCAN, with Bader's analysis of the density", "program": "our DFT code", "known_error": "In our tests on over 100 crystals, our DFT code's and VASP's mean charges of an element differed by 0.01 e in the median, and by about 0.3 e at most, in perchlorates, where our DFT code's match a calculation with all the electrons."}, "notes": ["Sites are numbered by element in the order of the structure's list, and are given only where an element's atoms differ by 0.05 e or more.", "A Bader charge is not an oxidation state: in a salt it's usually smaller, and in an alloy it also counts how the atoms share the space.", "Our own script averages the atoms' charges, and gives any maximum of the density on a bond between two like atoms of a non-metal or metalloid to those atoms.", "Electrons between the atoms, as in an electride, count as an atom's unless the density has a maximum there."], "values": {"mean_charges_e": {"La": 1.41, "Ga": -1.83, "Si": -2.02, "N": -1.79}, "charges_of_unlike_sites_e": {"La1": 1.37, "La2": 1.49, "La3": 1.39}, "mean_basin_volumes_Å3": {"La": 25.2, "Ga": 39.8, "Si": 40.1, "N": 15.0}}, "structure": {"cell": {"a": 6.909, "b": 16.365, "c": 6.92}, "sites": [["La", "4c", 0, 0.069, 0.25], ["La", "4c", 0, 0.4221, 0.25], ["La", "8d", 0.25, 0.25, 0], ["Ga", "4c", 0, 0.6153, 0.25], ["Si", "4c", 0, 0.8862, 0.25], ["N", "4c", 0, 0.2709, 0.25]], "relaxed_in": "r²SCAN", "starting_structure": "a calculated one from the Alexandria database"}, "ground_state": {"method": "r²SCAN", "program": "our DFT code", "energy_above_hull_meV_per_atom": 76, "magnetic_order": "none"}, "run_times": {"this_property": ["Our DFT code, r²SCAN single point with Bader charges (14 atoms, 216 k-points): 36 s on 16 vCPUs (Intel Xeon)."]}}